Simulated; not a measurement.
{"formula": "Y3Co6Ga2", "space_group": "Im-3m", "property": "plasma frequency and Fermi velocity", "method": {"name": "r²SCAN", "program": "The DFT code and BoltzTraP2 26.3.1", "known_error": "In our tests on 28 metals, its plasma frequencies missed the measured ones by 13% in the median and were mostly too high, most of all in the magnets Fe and FeSn, at 1.7 and 2.6 times the measured."}, "notes": ["BoltzTraP2 interpolated the bands from 165 irreducible k-points. The sums over the Fermi surface are at 300 K, without spin–orbit coupling. The plasma frequency is Drude's, unscreened. All electrons are taken to have one mean free path λ, which isn't calculated. Correlations that make electrons heavier are left out.", "These are the figures of the magnetic order that is given, and can change much with that order.", "The remaining notes are on the crystal's structure and ground state.", "r²SCAN puts the magnetic metals Cr, Fe and Co too low in energy beside many of their compounds, so one that has been made can seem unstable, most of all where that element is among its competing phases.", "r²SCAN can give a metal moments that are too large, or that the real one lacks, and can choose the wrong order."], "values": {"plasma_frequency_eV": 1.94, "rms_fermi_velocity_1e5_m_per_s": 1.46, "resistivity_times_mean_free_path_1e-16_ohm_m2": 26.8, "spin_polarisation_of_current_percent": 60}, "structure": {"cell": {"a": 8.897}, "sites": [["Y", "12e", 0.2855, 0, 0], ["Co", "24h", 0, 0.3379, 0.3379], ["Ga", "8c", 0.25, 0.25, 0.25]], "relaxed_in": "r²SCAN", "starting_structure": "a guess, made by putting other elements into another crystal's structure, and relaxing or resizing it with learned potentials"}, "ground_state": {"method": "r²SCAN", "program": "dft", "energy_above_hull_meV_per_atom": 75, "magnetic_order": "ferromagnetic"}, "notes_on_the_results": {"notes": ["The mean plasma frequency is 1.74 eV for the majority spin and 0.87 eV for the minority spin, which add in squares. In these sums the two spins have 0.19 and 0.90 states per eV and atom, with root-mean-square velocities of 3.13 and 0.72 × 10⁵ m/s. With one relaxation time, the current's spin polarisation is 60%, in favour of the majority spin."]}, "run_times": {"this_property": ["r²SCAN single point with band energies, 10 runs (22 atoms, 7×7×7 k-mesh, spin-polarised): from 12 s (bands at 16 k-points) to 2.7 min (bands at 160 k-points) on 16 vCPUs, summing to 15 min.", "BoltzTraP2, band interpolation and Boltzmann transport, 4 runs (22 atoms, 22 bands): from 5 s (16 irreducible k-points) to 10 s (165 irreducible k-points) on 4 vCPUs (AMD EPYC), summing to 27 s.", "Together these used 4.1 vCPU-hours."]}}